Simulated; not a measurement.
{"formula": "LaScIr4", "space_group": "F-43m", "property": "relaxed structure and formation energy", "method": {"name": "r²SCAN", "program": "dft", "known_error": "On alloys and other crystals with few anions or none in our tests, it missed measured formation enthalpies by 0.05 eV per atom and volumes by 1.5% on average. Its competing phases and elements may have used any of our builds. Put on one zero, their energies agreed within 0.13 meV per atom in nine of ten, but about one magnetic run in fifty ended in another state."}, "notes": ["A learned potential took the relaxation's first steps, and DFT finished it. No distortion of lower symmetry was looked for, except any that an order of spins or orbitals brings, so the crystal may be unstable against one.", "The values with spin–orbit coupling rest on a further run, with no atom moved. All the others leave it out.", "The hull is built from a list of measured and predicted phases of these elements, in the same method. Most of those were relaxed by a learned potential and then loosely by DFT, which in a few left the potential's cell as it was.", "In our tests the cohesive energies of 22 transition metals missed by 0.4 eV per atom on average, and a compound carries its elements' errors in proportion.", "The states at the Fermi level are averaged over about 0.1 eV.", "The formation energy is relative to double hcp La, hcp Sc (ferromagnetic in r²SCAN, unlike the real metal; the moments lower that metal by about 40 meV per Sc atom) and fcc Ir.", "Our list of phases has no other structure of this formula, so none was compared."], "caution": "Some of these results are doubtful; see the notes after them.", "structure": {"cell": {"a": 7.549}, "sites": [["La", "4a", 0, 0, 0], ["Sc", "4c", 0.25, 0.25, 0.25], ["Ir", "16e", 0.6244, 0.6244, 0.6244]], "relaxed_in": "r²SCAN", "before_relaxation": {"source": "a calculated one from the Alexandria database", "space_group": "F-43m", "cell": {"a": 7.591}, "sites": [["La", "4a", 0, 0, 0], ["Sc", "4c", 0.25, 0.25, 0.25], ["Ir", "16e", 0.6245, 0.6245, 0.6245]]}}, "values": {"formation_energy_eV_per_atom": -0.725, "energy_above_hull_meV_per_atom": 89, "cohesive_energy_eV_per_atom": 6.8, "band_gap_eV": 0.0, "states_at_fermi_level_per_eV_per_atom": 0.47, "unenhanced_sommerfeld_coefficient_mJ_per_K2_per_mol_of_atoms": 1.11, "density_g_per_cm3": 14.71, "volume_Å3_per_atom": 17.92, "magnetic_order": "none", "formation_energy_with_spin_orbit_eV_per_atom": -0.731, "band_gap_with_spin_orbit_eV": 0.0, "states_at_fermi_level_with_spin_orbit_per_eV_per_atom": 0.71, "dimensions_of_bonding": 3, "is_polar": false, "nearest_neighbours_Å": {"Ir–Ir": 2.66, "La–Ir": 3.13, "Sc–Ir": 3.13}, "neighbours": {"La": "12 Ir at 3.13 Å and 4 Sc at 3.27 Å", "Sc": "12 Ir at 3.13 Å and 4 La at 3.27 Å", "Ir": "6 Ir (3 at 2.66 and 3 at 2.68 Å), 3 Sc at 3.13 Å and 3 La at 3.13 Å [icosahedron]"}, "lowest_mixture_of_other_formulas": [{"formula": "LaIr2", "space_group": "Fd-3m", "share_of_atoms": 0.5, "formation_energy_eV_per_atom": -0.781, "structure_is_from": "the Materials Project"}, {"formula": "ScIr2", "space_group": "P6_3/mmc", "share_of_atoms": 0.5, "formation_energy_eV_per_atom": -0.848, "structure_is_from": "OQMD"}], "energy_above_that_mixture_meV_per_atom": 89}, "notes_on_the_results": {"notes": ["The ScIr₂ in the mixture lies 37 meV per atom below a measured form, which is in space group Fd-3m (COD 2310175).", "No lower state came from starting with parallel spins.", "Spin–orbit coupling's change in the states at the Fermi level is so large that it may come from a sharp peak in the density of states, and is then unreliable."]}, "run_times": {"relaxation_and_ground_state": ["The learned potential PET-MAD, first guess at the structure, which DFT may not use (6 atoms): 14 s on 4 vCPUs (AMD EPYC).", "r²SCAN single point, 5 runs (6 atoms): from 8 s (7×7×7 k-mesh, light settings) to 14 s (7×7×7 k-mesh, spin-polarised, light settings) on 4 vCPUs (Intel Xeon), summing to 55 s.", "r²SCAN relaxation (6 atoms, 7×7×7 k-mesh, 4 steps): 10 s on 4 vCPUs (Intel Xeon).", "r²SCAN single point with band energies (6 atoms, 432 k-points, bands at 72 k-points): 19 s on 4 vCPUs (Intel Xeon).", "r²SCAN single point with density of states (6 atoms, 6×6×6 k-mesh, 12×12×12 k-mesh for the density of states): 11 s on 4 vCPUs (Intel Xeon).", "r²SCAN+SOC single point with density of states (6 atoms, 6×6×6 k-mesh, 12×12×12 k-mesh for the density of states): 20 s on 16 vCPUs (Intel Xeon).", "Together these used 13 vCPU-minutes."]}}